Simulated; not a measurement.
{"material": "amorphous Al₀.₆Mg₀.₄O₀.₉₅N₀.₂₄ on 4H-SiC", "family": "amorphous insulators on GaN and silicon carbide", "design": {"channel": "4H-SiC", "host": "Al", "guest": "Mg", "share": 0.4, "nitrogen": 0.2}, "what": "one periodic stack of amorphous Al₀.₆Mg₀.₄O₀.₉₅N₀.₂₄ and 4H-SiC(0001), with two interfaces", "formula": "Al33Mg22C120H24N15O61Si120", "method": "Quenched from the melt with the learned potential PET-MAD, and partly relaxed in r²SCAN with the channel's inner planes held. The barriers use this stack's line-up, HSE06 edges for the channel, and dielectric-dependent PBE0 edges for the vibrating glass. The channel is two mirrored halves, whose backs are capped with hydrogen and face each other across a gap.", "check_against_measurements": {"summary": "Barriers for holes were compared with 18 photoemission values from three groups, mostly of simple oxides on GaN. A change of insulator within one group's values was 0.63 eV off, against 1.03 eV for predicting no change, but among the metal oxides alone it was hardly better than predicting no change. Barriers for electrons failed the same check (1.6 eV off, no better than no change), and oxynitrides, the interface's own dipole and the other properties are unchecked.", "properties": {"barrier for holes": {"bar": "missed, with an error in a change of 0.63 eV, where 0.5 was allowed and predicting no change gives 1.03", "least_change_taken_as_resolved": "0.65 eV"}}, "failed": {"barrier for electrons": "an error in a change of 1.63 eV, against a bar of 0.50 and 1.60 for predicting no change"}}, "known_limit": "Against 12 measured cases on GaN and SiC, ten of this method's conduction edges were within about 0.8 eV, as often high as low. MgO's was about 3 eV too low, and that of an oxide of Al and Ti 1.5 eV too high. So a change in the barrier for electrons between insulators was no better than predicting none.", "caveats": ["By our own rule, a cell is partly crystallised if its cations' strongest Bragg peak is over half a perfect crystal's. Glassy ones have 0.15 to 0.4 of it, and some lie between.", "The hybrid's gaps of these glasses can miss those of real films by about 2 eV either way. Silica's is 9.9 eV against a measured 8.9 (Afanas'ev and Stesmans, 2000), and MgO's barriers on GaN are 2.3 eV for holes and 0.1 for electrons, against a measured 1.2 and 2.8 (Supardan and colleagues, 2019)."], "against_photoemission": "This very pair wasn't compared. In the check's Al₂O₃ on 4H-SiC, the insulator's conduction edge over the channel's valence edge is 0.82 eV below one group's measured value, and the barrier for holes is 0.71 eV above one group's measured value. Nitrogen moves the valence edge, and this design may miss by another amount.", "quench_ps": 13.8, "partly_crystallised": false, "strongest_bragg_peak_of_the_cations": 0.27, "barriers_ev": {"electrons": 0.369, "holes": 1.78}, "r2scan_gap_at_one_k_point_ev": 1.935, "largest_force_left_ev_angstrom": 0.149, "structure_from_learned_potential": {"lattice_angstrom": [[9.228, 5.328, 0.0], [-9.228, 5.328, 0.0], [0.0, 0.0, 45.11]], "sites_fractional": [["Si", 0.9997, 0.5042, 0.6083], ["Si", 0.1693, 0.8367, 0.6079], ["Si", 0.9979, 0.006, 0.608], ["Si", 0.1701, 0.3385, 0.6078], ["Si", 0.3342, 0.6678, 0.6091], ["Si", 0.3307, 0.1678, 0.6075], ["Si", 0.5001, 0.5038, 0.6079], ["Si", 0.6636, 0.8324, 0.6073], ["Si", 0.5057, 0.0084, 0.6106], ["Si", 0.6673, 0.3382, 0.6071], ["Si", 0.8337, 0.6731, 0.6073], ["Si", 0.8327, 0.1711, 0.6061], ["C", 0.168, 0.6691, 0.5944], ["C", 0.3363, 0.0037, 0.5944], ["C", 0.165, 0.169, 0.5939], ["C", 0.334, 0.5031, 0.5934], ["C", 0.4993, 0.8373, 0.5949], ["C", 0.4986, 0.3351, 0.594], ["C", 0.6666, 0.6687, 0.5929], ["C", 0.8311, 0.0016, 0.5939], ["C", 0.6679, 0.1719, 0.5932], ["C", 0.8336, 0.5053, 0.5939], ["C", 0.0016, 0.8395, 0.5944], ["C", 0.0019, 0.337, 0.5941], ["Si", 0.1672, 0.667, 0.5522], ["Si", 0.3344, 0.0006, 0.5523], ["Si", 0.1663, 0.1669, 0.5517], ["Si", 0.3334, 0.5007, 0.5518], ["Si", 0.4994, 0.834, 0.5525], ["Si", 0.4996, 0.3335, 0.5519], ["Si", 0.6663, 0.6667, 0.5515], ["Si", 0.8328, 0.9999, 0.5516], ["Si", 0.6662, 0.1671, 0.5516], ["Si", 0.8333, 0.5009, 0.5518], ["Si", 0.0003, 0.8346, 0.552], ["Si", 0.0006, 0.3343, 0.5519], ["C", 0.1667, 0.5, 0.5379], ["C", 0.3333, 0.8333, 0.5379], ["C", 0.1667, 1.0, 0.5379], ["C", 0.3333, 0.3333, 0.5379], ["C", 0.5, 0.6667, 0.5379], ["C", 0.5, 0.1667, 0.5379], ["C", 0.6667, 0.5, 0.5379], ["C", 0.8333, 0.8333, 0.5379], ["C", 0.6667, 1.0, 0.5379], ["C", 0.8333, 0.3333, 0.5379], ["C", 0.0, 0.6667, 0.5379], ["C", 0.0, 0.1667, 0.5379], ["Si", 0.1667, 0.5, 0.4959], ["Si", 0.3333, 0.8333, 0.4959], ["Si", 0.1667, 1.0, 0.4959], ["Si", 0.3333, 0.3333, 0.4959], ["Si", 0.5, 0.6667, 0.4959], ["Si", 0.5, 0.1667, 0.4959], ["Si", 0.6667, 0.5, 0.4959], ["Si", 0.8333, 0.8333, 0.4959], ["Si", 0.6667, 1.0, 0.4959], ["Si", 0.8333, 0.3333, 0.4959], ["Si", 0.0, 0.6667, 0.4959], ["Si", 0.0, 0.1667, 0.4959], ["C", 0.1667, 0.6667, 0.4819], ["C", 0.3333, 0.0, 0.4819], ["C", 0.1667, 0.1667, 0.4819], ["C", 0.3333, 0.5, 0.4819], ["C", 0.5, 0.8333, 0.4819], ["C", 0.5, 0.3333, 0.4819], ["C", 0.6667, 0.6667, 0.4819], ["C", 0.8333, 0.0, 0.4819], ["C", 0.6667, 0.1667, 0.4819], ["C", 0.8333, 0.5, 0.4819], ["C", 0.0, 0.8333, 0.4819], ["C", 0.0, 0.3333, 0.4819], ["Si", 0.1667, 0.6667, 0.44], ["Si", 0.3333, 0.0, 0.44], ["Si", 0.1667, 0.1667, 0.44], ["Si", 0.3333, 0.5, 0.44], ["Si", 0.5, 0.8333, 0.44], ["Si", 0.5, 0.3333, 0.44], ["Si", 0.6667, 0.6667, 0.44], ["Si", 0.8333, 0.0, 0.44], ["Si", 0.6667, 0.1667, 0.44], ["Si", 0.8333, 0.5, 0.44], ["Si", 0.0, 0.8333, 0.44], ["Si", 0.0, 0.3333, 0.44], ["C", 1.0, 0.5, 0.4262], ["C", 0.1667, 0.8333, 0.4262], ["C", 0.0, 0.0, 0.4262], ["C", 0.1667, 0.3333, 0.4262], ["C", 0.3333, 0.6667, 0.4262], ["C", 0.3333, 0.1667, 0.4262], ["C", 0.5, 0.5, 0.4262], ["C", 0.6667, 0.8333, 0.4262], ["C", 0.5, 1.0, 0.4262], ["C", 0.6667, 0.3333, 0.4262], ["C", 0.8333, 0.6667, 0.4262], ["C", 0.8333, 0.1667, 0.4262], ["Si", 1.0, 0.5, 0.3842], ["Si", 0.1667, 0.8333, 0.3842], ["Si", 0.0, 0.0, 0.3842], ["Si", 0.1667, 0.3333, 0.3842], ["Si", 0.3333, 0.6667, 0.3842], ["Si", 0.3333, 0.1667, 0.3842], ["Si", 0.5, 0.5, 0.3842], ["Si", 0.6667, 0.8333, 0.3842], ["Si", 0.5, 1.0, 0.3842], ["Si", 0.6667, 0.3333, 0.3842], ["Si", 0.8333, 0.6667, 0.3842], ["Si", 0.8333, 0.1667, 0.3842], ["C", 0.1667, 0.6667, 0.3703], ["C", 0.3333, 0.0, 0.3703], ["C", 0.1667, 0.1667, 0.3703], ["C", 0.3333, 0.5, 0.3703], ["C", 0.5, 0.8333, 0.3703], ["C", 0.5, 0.3333, 0.3703], ["C", 0.6667, 0.6667, 0.3703], ["C", 0.8333, 0.0, 0.3703], ["C", 0.6667, 0.1667, 0.3703], ["C", 0.8333, 0.5, 0.3703], ["C", 0.0, 0.8333, 0.3703], ["C", 0.0, 0.3333, 0.3703], ["H", 0.1667, 0.6667, 0.3465], ["H", 0.3333, 0.0, 0.3465], ["H", 0.1667, 0.1667, 0.3465], ["H", 0.3333, 0.5, 0.3465], ["H", 0.5, 0.8333, 0.3465], ["H", 0.5, 0.3333, 0.3465], ["H", 0.6667, 0.6667, 0.3465], ["H", 0.8333, 0.0, 0.3465], ["H", 0.6667, 0.1667, 0.3465], ["H", 0.8333, 0.5, 0.3465], ["H", 0.0, 0.8333, 0.3465], ["H", 0.0, 0.3333, 0.3465], ["Si", 0.0016, 0.5071, 0.0009], ["Si", 0.1648, 0.8375, 0.9998], ["Si", 0.0034, 0.0064, 0.0011], ["Si", 0.1701, 0.3418, 0.0016], ["Si", 0.3298, 0.6759, 0.0004], ["Si", 0.3369, 0.1698, 0.999], ["Si", 0.4942, 0.5012, 0.0009], ["Si", 0.6665, 0.8316, 0.9999], ["Si", 0.5064, 0.0044, 0.9987], ["Si", 0.6724, 0.3474, 0.9991], ["Si", 0.8363, 0.6756, 0.0027], ["Si", 0.8406, 0.1716, 0.0008], ["C", 0.1654, 0.6735, 0.0149], ["C", 0.3363, 0.0027, 0.0122], ["C", 0.1713, 0.1729, 0.0137], ["C", 0.333, 0.5087, 0.0144], ["C", 0.502, 0.8379, 0.0135], ["C", 0.5007, 0.3362, 0.0136], ["C", 0.6642, 0.666, 0.0146], ["C", 0.8342, 0.0021, 0.0138], ["C", 0.6718, 0.1748, 0.0121], ["C", 0.8358, 0.5069, 0.0148], ["C", 0.0035, 0.8419, 0.0149], ["C", 0.0022, 0.3388, 0.0146], ["Si", 0.1664, 0.668, 0.0562], ["Si", 0.334, 0.0003, 0.0552], ["Si", 0.1678, 0.1676, 0.0559], ["Si", 0.3333, 0.5017, 0.0562], ["Si", 0.5002, 0.8342, 0.0556], ["Si", 0.5002, 0.3336, 0.0557], ["Si", 0.6657, 0.6662, 0.0562], ["Si", 0.8333, 0.0001, 0.0559], ["Si", 0.6675, 0.1682, 0.0552], ["Si", 0.8334, 0.5007, 0.0563], ["Si", 0.001, 0.8349, 0.0565], ["Si", 0.0002, 0.3343, 0.0563], ["C", 0.1667, 0.5, 0.0697], ["C", 0.3333, 0.8333, 0.0697], ["C", 0.1667, 1.0, 0.0697], ["C", 0.3333, 0.3333, 0.0697], ["C", 0.5, 0.6667, 0.0697], ["C", 0.5, 0.1667, 0.0697], ["C", 0.6667, 0.5, 0.0697], ["C", 0.8333, 0.8333, 0.0697], ["C", 0.6667, 1.0, 0.0697], ["C", 0.8333, 0.3333, 0.0697], ["C", 0.0, 0.6667, 0.0697], ["C", 0.0, 0.1667, 0.0697], ["Si", 0.1667, 0.5, 0.1116], ["Si", 0.3333, 0.8333, 0.1116], ["Si", 0.1667, 1.0, 0.1116], ["Si", 0.3333, 0.3333, 0.1116], ["Si", 0.5, 0.6667, 0.1116], ["Si", 0.5, 0.1667, 0.1116], ["Si", 0.6667, 0.5, 0.1116], ["Si", 0.8333, 0.8333, 0.1116], ["Si", 0.6667, 1.0, 0.1116], ["Si", 0.8333, 0.3333, 0.1116], ["Si", 0.0, 0.6667, 0.1116], ["Si", 0.0, 0.1667, 0.1116], ["C", 0.1667, 0.6667, 0.1256], ["C", 0.3333, 0.0, 0.1256], ["C", 0.1667, 0.1667, 0.1256], ["C", 0.3333, 0.5, 0.1256], ["C", 0.5, 0.8333, 0.1256], ["C", 0.5, 0.3333, 0.1256], ["C", 0.6667, 0.6667, 0.1256], ["C", 0.8333, 0.0, 0.1256], ["C", 0.6667, 0.1667, 0.1256], ["C", 0.8333, 0.5, 0.1256], ["C", 0.0, 0.8333, 0.1256], ["C", 0.0, 0.3333, 0.1256], ["Si", 0.1667, 0.6667, 0.1675], ["Si", 0.3333, 0.0, 0.1675], ["Si", 0.1667, 0.1667, 0.1675], ["Si", 0.3333, 0.5, 0.1675], ["Si", 0.5, 0.8333, 0.1675], ["Si", 0.5, 0.3333, 0.1675], ["Si", 0.6667, 0.6667, 0.1675], ["Si", 0.8333, 0.0, 0.1675], ["Si", 0.6667, 0.1667, 0.1675], ["Si", 0.8333, 0.5, 0.1675], ["Si", 0.0, 0.8333, 0.1675], ["Si", 0.0, 0.3333, 0.1675], ["C", 1.0, 0.5, 0.1813], ["C", 0.1667, 0.8333, 0.1813], ["C", 0.0, 0.0, 0.1813], ["C", 0.1667, 0.3333, 0.1813], ["C", 0.3333, 0.6667, 0.1813], ["C", 0.3333, 0.1667, 0.1813], ["C", 0.5, 0.5, 0.1813], ["C", 0.6667, 0.8333, 0.1813], ["C", 0.5, 1.0, 0.1813], ["C", 0.6667, 0.3333, 0.1813], ["C", 0.8333, 0.6667, 0.1813], ["C", 0.8333, 0.1667, 0.1813], ["Si", 1.0, 0.5, 0.2233], ["Si", 0.1667, 0.8333, 0.2233], ["Si", 0.0, 0.0, 0.2233], ["Si", 0.1667, 0.3333, 0.2233], ["Si", 0.3333, 0.6667, 0.2233], ["Si", 0.3333, 0.1667, 0.2233], ["Si", 0.5, 0.5, 0.2233], ["Si", 0.6667, 0.8333, 0.2233], ["Si", 0.5, 1.0, 0.2233], ["Si", 0.6667, 0.3333, 0.2233], ["Si", 0.8333, 0.6667, 0.2233], ["Si", 0.8333, 0.1667, 0.2233], ["C", 0.1667, 0.6667, 0.2372], ["C", 0.3333, 0.0, 0.2372], ["C", 0.1667, 0.1667, 0.2372], ["C", 0.3333, 0.5, 0.2372], ["C", 0.5, 0.8333, 0.2372], ["C", 0.5, 0.3333, 0.2372], ["C", 0.6667, 0.6667, 0.2372], ["C", 0.8333, 0.0, 0.2372], ["C", 0.6667, 0.1667, 0.2372], ["C", 0.8333, 0.5, 0.2372], ["C", 0.0, 0.8333, 0.2372], ["C", 0.0, 0.3333, 0.2372], ["H", 0.1667, 0.6667, 0.261], ["H", 0.3333, 0.0, 0.261], ["H", 0.1667, 0.1667, 0.261], ["H", 0.3333, 0.5, 0.261], ["H", 0.5, 0.8333, 0.261], ["H", 0.5, 0.3333, 0.261], ["H", 0.6667, 0.6667, 0.261], ["H", 0.8333, 0.0, 0.261], ["H", 0.6667, 0.1667, 0.261], ["H", 0.8333, 0.5, 0.261], ["H", 0.0, 0.8333, 0.261], ["H", 0.0, 0.3333, 0.261], ["O", 0.1764, 0.8678, 0.8002], ["N", 0.2116, 0.2357, 0.86], ["Al", 0.5172, 0.37, 0.9434], ["Al", 0.3697, 0.2214, 0.8423], ["N", 0.2987, 0.0103, 0.7501], ["O", 0.3235, 0.3387, 0.6892], ["Al", 0.8139, 0.4672, 0.7826], ["N", 0.5553, 0.8095, 0.9097], ["N", 0.6873, 0.0548, 0.8419], ["O", 0.529, 0.0149, 0.9623], ["O", 0.8619, 0.1754, 0.9635], ["O", 0.4474, 0.4696, 0.748], ["Al", 0.7166, 0.4328, 0.8359], ["Al", 0.5135, 0.6225, 0.7251], ["O", 0.0542, 0.7292, 0.8595], ["N", 0.4043, 0.0698, 0.8493], ["O", 0.187, 0.3408, 0.6445], ["O", 0.5732, 0.7901, 0.7452], ["Mg", 0.4949, 0.33, 0.6653], ["O", 0.3733, 0.4915, 0.9007], ["Al", 0.0711, 0.0924, 0.8856], ["Mg", 0.7577, 0.8645, 0.7199], ["O", 0.3446, 0.9352, 0.9136], ["O", 0.0721, 0.2283, 0.9112], ["Al", 0.9587, 0.507, 0.6805], ["O", 0.4616, 0.4783, 0.9648], ["Al", 0.2053, 0.3675, 0.8862], ["N", 0.5054, 0.5103, 0.646], ["O", 0.9034, 0.8263, 0.7397], ["O", 0.6652, 0.8153, 0.9647], ["Mg", 0.4088, 0.3041, 0.724], ["O", 0.7521, 0.4357, 0.7461], ["Al", 0.8463, 0.0281, 0.8328], ["Al", 0.9972, 0.8457, 0.9388], ["Mg", 0.2345, 0.0747, 0.7873], ["O", 0.3881, 0.6249, 0.6992], ["O", 0.3431, 0.6562, 0.6455], ["O", 0.9924, 0.0242, 0.6457], ["O", 0.9651, 0.6603, 0.695], ["Al", 0.6913, 0.2758, 0.7235], ["O", 0.2405, 0.6838, 0.7534], ["O", 0.4617, 0.8964, 0.7919], ["Al", 0.8109, 0.2484, 0.8305], ["O", 0.3068, 0.6786, 0.9645], ["O", 0.8523, 0.6976, 0.9668], ["O", 0.6633, 0.82, 0.644], ["Mg", 0.3908, 0.6904, 0.8136], ["Al", 0.1442, 0.3424, 0.8301], ["Mg", 0.3267, 0.9979, 0.6664], ["O", 0.6047, 0.0926, 0.7423], ["N", 0.6804, 0.3709, 0.9604], ["O", 0.3816, 0.7944, 0.8495], ["O", 0.0132, 0.0176, 0.9638], ["O", 0.1697, 0.8427, 0.6438], ["O", 0.8239, 0.8689, 0.8171], ["O", 0.6648, 0.3336, 0.6439], ["O", 0.7274, 0.9781, 0.6911], ["N", 0.971, 0.6612, 0.9188], ["Al", 0.3403, 0.4976, 0.6655], ["O", 0.1359, 0.005, 0.9115], ["O", 0.1474, 0.8328, 0.9626], ["O", 0.7135, 0.6546, 0.8637], ["O", 0.3189, 0.1672, 0.6445], ["Mg", 0.707, 0.985, 0.8844], ["N", 0.8281, 0.3133, 0.6949], ["O", 0.1954, 0.597, 0.9117], ["O", 0.7963, 0.0228, 0.7695], ["Mg", 0.0147, 0.7008, 0.8168], ["Mg", 0.5511, 0.4991, 0.8842], ["Al", 0.8087, 0.5524, 0.9412], ["Mg", 0.2568, 0.878, 0.8679], ["O", 0.1554, 0.0184, 0.6899], ["O", 0.111, 0.5154, 0.7002], ["Al", 0.504, 0.9358, 0.9255], ["Mg", 0.8985, 0.739, 0.8834], ["Mg", 0.0126, 0.8227, 0.6684], ["O", 0.3498, 0.1749, 0.9619], ["O", 0.3631, 0.8705, 0.7017], ["N", 0.5211, 0.0262, 0.6486], ["N", 0.5173, 0.2142, 0.7021], ["O", 0.3452, 0.2632, 0.806], ["N", 0.787, 0.5849, 0.8096], ["O", 0.458, 0.2503, 0.912], ["O", 0.722, 0.3111, 0.8066], ["O", 0.002, 0.5434, 0.7904], ["O", 0.1648, 0.3395, 0.9648], ["Al", 0.3168, 0.0787, 0.9258], ["O", 0.6482, 0.5524, 0.9241], ["Al", 0.6743, 0.7552, 0.929], ["Mg", 0.105, 0.9756, 0.7316], ["O", 0.8311, 0.6914, 0.6439], ["Al", 0.283, 0.8581, 0.772], ["Al", 0.1217, 0.5032, 0.7715], ["O", 0.6463, 0.1068, 0.9086], ["Al", 0.0013, 0.3243, 0.7113], ["N", 0.0276, 0.3359, 0.7511], ["Al", 0.6858, 0.1984, 0.6639], ["Al", 0.1262, 0.6617, 0.9403], ["Al", 0.668, 0.6663, 0.6615], ["Al", 0.9723, 0.1801, 0.7742], ["O", 0.8243, 0.1693, 0.6431], ["Mg", 0.8863, 0.8972, 0.7768], ["O", 0.9925, 0.5031, 0.6436], ["O", 0.2354, 0.4847, 0.8011], ["Al", 0.435, 0.0395, 0.7229], ["O", 0.8555, 0.8442, 0.9172], ["Mg", 0.0281, 0.5478, 0.8796], ["Mg", 0.413, 0.4537, 0.7894], ["N", 0.6671, 0.6588, 0.7015], ["Mg", 0.5658, 0.1972, 0.8803], ["Mg", 0.3751, 0.6774, 0.8851], ["Mg", 0.521, 0.8546, 0.6703], ["Al", 0.874, 0.0719, 0.6678], ["Al", 0.492, 0.9751, 0.8319], ["O", 0.8252, 0.3822, 0.859], ["Mg", 0.816, 0.628, 0.7227], ["Al", 0.0221, 0.1818, 0.9483], ["O", 0.8998, 0.0149, 0.8697], ["N", 0.9616, 0.2156, 0.8163], ["Al", 0.7035, 0.6844, 0.8256], ["O", 0.0701, 0.0834, 0.7704], ["O", 0.1427, 0.4506, 0.861], ["O", 0.5256, 0.6239, 0.815], ["O", 0.0017, 0.5179, 0.965], ["Mg", 0.317, 0.5286, 0.9412], ["Al", 0.2645, 0.6807, 0.7124], ["Mg", 0.7062, 0.2027, 0.9462], ["Al", 0.6115, 0.9532, 0.7627], ["O", 0.0228, 0.1894, 0.6912], ["O", 0.55, 0.36, 0.8554], ["Al", 0.1743, 0.1813, 0.6707]]}, "structure_after_r2scan": {"lattice_angstrom": [[9.228, 5.328, 0.0], [-9.228, 5.328, 0.0], [0.0, 0.0, 45.11]], "sites_fractional": [["Si", 0.9981, 0.4996, 0.6081], ["Si", 0.1677, 0.8323, 0.6076], ["Si", 0.997, 0.0021, 0.6074], ["Si", 0.1683, 0.3338, 0.6075], ["Si", 0.3327, 0.6628, 0.609], ["Si", 0.329, 0.1632, 0.607], ["Si", 0.4986, 0.4988, 0.6076], ["Si", 0.6628, 0.8278, 0.607], ["Si", 0.5035, 0.0027, 0.6102], ["Si", 0.6661, 0.3333, 0.6071], ["Si", 0.8328, 0.669, 0.607], ["Si", 0.8308, 0.1662, 0.6062], ["C", 0.1666, 0.6649, 0.5943], ["C", 0.3347, 0.9995, 0.5941], ["C", 0.1641, 0.1656, 0.5935], ["C", 0.3325, 0.4989, 0.5933], ["C", 0.4981, 0.8326, 0.5947], ["C", 0.4977, 0.3309, 0.5939], ["C", 0.6656, 0.6646, 0.5927], ["C", 0.8299, 0.9978, 0.5937], ["C", 0.6667, 0.1678, 0.5932], ["C", 0.8323, 0.5013, 0.5939], ["C", 0.0005, 0.8356, 0.5942], ["C", 0.0001, 0.3326, 0.5942], ["Si", 0.1671, 0.6663, 0.5523], ["Si", 0.3342, 0.9999, 0.5522], ["Si", 0.1661, 0.1664, 0.5517], ["Si", 0.3332, 0.5, 0.5518], ["Si", 0.4991, 0.8332, 0.5525], ["Si", 0.4996, 0.3329, 0.5519], ["Si", 0.6661, 0.666, 0.5515], ["Si", 0.8325, 0.9993, 0.5516], ["Si", 0.6662, 0.1666, 0.5517], ["Si", 0.833, 0.5003, 0.5519], ["Si", 0.0001, 0.834, 0.552], ["Si", 0.0004, 0.3336, 0.552], ["C", 0.1667, 0.5, 0.5379], ["C", 0.3333, 0.8333, 0.5379], ["C", 0.1667, 1.0, 0.5379], ["C", 0.3333, 0.3333, 0.5379], ["C", 0.5, 0.6667, 0.5379], ["C", 0.5, 0.1667, 0.5379], ["C", 0.6667, 0.5, 0.5379], ["C", 0.8333, 0.8333, 0.5379], ["C", 0.6667, 1.0, 0.5379], ["C", 0.8333, 0.3333, 0.5379], ["C", 0.0, 0.6667, 0.5379], ["C", 0.0, 0.1667, 0.5379], ["Si", 0.1667, 0.5, 0.4959], ["Si", 0.3333, 0.8333, 0.4959], ["Si", 0.1667, 1.0, 0.4959], ["Si", 0.3333, 0.3333, 0.4959], ["Si", 0.5, 0.6667, 0.4959], ["Si", 0.5, 0.1667, 0.4959], ["Si", 0.6667, 0.5, 0.4959], ["Si", 0.8333, 0.8333, 0.4959], ["Si", 0.6667, 1.0, 0.4959], ["Si", 0.8333, 0.3333, 0.4959], ["Si", 0.0, 0.6667, 0.4959], ["Si", 0.0, 0.1667, 0.4959], ["C", 0.1667, 0.6667, 0.4819], ["C", 0.3333, 0.0, 0.4819], ["C", 0.1667, 0.1667, 0.4819], ["C", 0.3333, 0.5, 0.4819], ["C", 0.5, 0.8333, 0.4819], ["C", 0.5, 0.3333, 0.4819], ["C", 0.6667, 0.6667, 0.4819], ["C", 0.8333, 0.0, 0.4819], ["C", 0.6667, 0.1667, 0.4819], ["C", 0.8333, 0.5, 0.4819], ["C", 0.0, 0.8333, 0.4819], ["C", 0.0, 0.3333, 0.4819], ["Si", 0.1667, 0.6667, 0.44], ["Si", 0.3333, 0.0, 0.44], ["Si", 0.1667, 0.1667, 0.44], ["Si", 0.3333, 0.5, 0.44], ["Si", 0.5, 0.8333, 0.44], ["Si", 0.5, 0.3333, 0.44], ["Si", 0.6667, 0.6667, 0.44], ["Si", 0.8333, 0.0, 0.44], ["Si", 0.6667, 0.1667, 0.44], ["Si", 0.8333, 0.5, 0.44], ["Si", 0.0, 0.8333, 0.44], ["Si", 0.0, 0.3333, 0.44], ["C", 1.0, 0.5, 0.4262], ["C", 0.1667, 0.8333, 0.4262], ["C", 0.0, 0.0, 0.4262], ["C", 0.1667, 0.3333, 0.4262], ["C", 0.3333, 0.6667, 0.4262], ["C", 0.3333, 0.1667, 0.4262], ["C", 0.5, 0.5, 0.4262], ["C", 0.6667, 0.8333, 0.4262], ["C", 0.5, 1.0, 0.4262], ["C", 0.6667, 0.3333, 0.4262], ["C", 0.8333, 0.6667, 0.4262], ["C", 0.8333, 0.1667, 0.4262], ["Si", 1.0, 0.5, 0.3842], ["Si", 0.1667, 0.8333, 0.3842], ["Si", 0.0, 0.0, 0.3842], ["Si", 0.1667, 0.3333, 0.3842], ["Si", 0.3333, 0.6667, 0.3842], ["Si", 0.3333, 0.1667, 0.3842], ["Si", 0.5, 0.5, 0.3842], ["Si", 0.6667, 0.8333, 0.3842], ["Si", 0.5, 1.0, 0.3842], ["Si", 0.6667, 0.3333, 0.3842], ["Si", 0.8333, 0.6667, 0.3842], ["Si", 0.8333, 0.1667, 0.3842], ["C", 0.1667, 0.6667, 0.3703], ["C", 0.3333, 0.0, 0.3703], ["C", 0.1667, 0.1667, 0.3703], ["C", 0.3333, 0.5, 0.3703], ["C", 0.5, 0.8333, 0.3703], ["C", 0.5, 0.3333, 0.3703], ["C", 0.6667, 0.6667, 0.3703], ["C", 0.8333, 0.0, 0.3703], ["C", 0.6667, 0.1667, 0.3703], ["C", 0.8333, 0.5, 0.3703], ["C", 0.0, 0.8333, 0.3703], ["C", 0.0, 0.3333, 0.3703], ["H", 0.1667, 0.6667, 0.3465], ["H", 0.3333, 0.0, 0.3465], ["H", 0.1667, 0.1667, 0.3465], ["H", 0.3333, 0.5, 0.3465], ["H", 0.5, 0.8333, 0.3465], ["H", 0.5, 0.3333, 0.3465], ["H", 0.6667, 0.6667, 0.3465], ["H", 0.8333, 0.0, 0.3465], ["H", 0.6667, 0.1667, 0.3465], ["H", 0.8333, 0.5, 0.3465], ["H", 0.0, 0.8333, 0.3465], ["H", 0.0, 0.3333, 0.3465], ["Si", 0.0005, 0.5021, 0.0007], ["Si", 0.164, 0.8329, 0.9994], ["Si", 0.0019, 0.0011, 0.0007], ["Si", 0.1687, 0.3366, 0.0009], ["Si", 0.3288, 0.6708, 0.9998], ["Si", 0.3356, 0.1653, 0.9988], ["Si", 0.4938, 0.4966, 0.0004], ["Si", 0.6656, 0.8273, 0.9994], ["Si", 0.5049, 0.9991, 0.9985], ["Si", 0.6716, 0.3415, 0.9988], ["Si", 0.8351, 0.6709, 0.0024], ["Si", 0.8397, 0.1669, 0.0004], ["C", 0.1649, 0.6694, 0.0146], ["C", 0.3353, 0.9987, 0.0121], ["C", 0.1699, 0.1684, 0.0134], ["C", 0.3323, 0.5041, 0.0139], ["C", 0.5009, 0.8332, 0.0132], ["C", 0.5, 0.332, 0.0134], ["C", 0.6636, 0.6622, 0.0144], ["C", 0.8332, 0.9979, 0.0136], ["C", 0.6707, 0.1697, 0.012], ["C", 0.8349, 0.5027, 0.0146], ["C", 0.0025, 0.8374, 0.0147], ["C", 0.0015, 0.3347, 0.0143], ["Si", 0.1663, 0.6675, 0.056], ["Si", 0.3336, 0.9994, 0.0551], ["Si", 0.1676, 0.167, 0.0557], ["Si", 0.3331, 0.5011, 0.0558], ["Si", 0.5, 0.8333, 0.0553], ["Si", 0.5001, 0.333, 0.0555], ["Si", 0.6654, 0.6654, 0.056], ["Si", 0.8331, 0.9994, 0.0557], ["Si", 0.6675, 0.1674, 0.0551], ["Si", 0.8332, 0.5001, 0.0561], ["Si", 0.0009, 0.8344, 0.0562], ["Si", 0.0002, 0.3337, 0.056], ["C", 0.1667, 0.5, 0.0697], ["C", 0.3333, 0.8333, 0.0697], ["C", 0.1667, 1.0, 0.0697], ["C", 0.3333, 0.3333, 0.0697], ["C", 0.5, 0.6667, 0.0697], ["C", 0.5, 0.1667, 0.0697], ["C", 0.6667, 0.5, 0.0697], ["C", 0.8333, 0.8333, 0.0697], ["C", 0.6667, 1.0, 0.0697], ["C", 0.8333, 0.3333, 0.0697], ["C", 0.0, 0.6667, 0.0697], ["C", 0.0, 0.1667, 0.0697], ["Si", 0.1667, 0.5, 0.1116], ["Si", 0.3333, 0.8333, 0.1116], ["Si", 0.1667, 1.0, 0.1116], ["Si", 0.3333, 0.3333, 0.1116], ["Si", 0.5, 0.6667, 0.1116], ["Si", 0.5, 0.1667, 0.1116], ["Si", 0.6667, 0.5, 0.1116], ["Si", 0.8333, 0.8333, 0.1116], ["Si", 0.6667, 1.0, 0.1116], ["Si", 0.8333, 0.3333, 0.1116], ["Si", 0.0, 0.6667, 0.1116], ["Si", 0.0, 0.1667, 0.1116], ["C", 0.1667, 0.6667, 0.1256], ["C", 0.3333, 0.0, 0.1256], ["C", 0.1667, 0.1667, 0.1256], ["C", 0.3333, 0.5, 0.1256], ["C", 0.5, 0.8333, 0.1256], ["C", 0.5, 0.3333, 0.1256], ["C", 0.6667, 0.6667, 0.1256], ["C", 0.8333, 0.0, 0.1256], ["C", 0.6667, 0.1667, 0.1256], ["C", 0.8333, 0.5, 0.1256], ["C", 0.0, 0.8333, 0.1256], ["C", 0.0, 0.3333, 0.1256], ["Si", 0.1667, 0.6667, 0.1675], ["Si", 0.3333, 0.0, 0.1675], ["Si", 0.1667, 0.1667, 0.1675], ["Si", 0.3333, 0.5, 0.1675], ["Si", 0.5, 0.8333, 0.1675], ["Si", 0.5, 0.3333, 0.1675], ["Si", 0.6667, 0.6667, 0.1675], ["Si", 0.8333, 0.0, 0.1675], ["Si", 0.6667, 0.1667, 0.1675], ["Si", 0.8333, 0.5, 0.1675], ["Si", 0.0, 0.8333, 0.1675], ["Si", 0.0, 0.3333, 0.1675], ["C", 1.0, 0.5, 0.1813], ["C", 0.1667, 0.8333, 0.1813], ["C", 0.0, 0.0, 0.1813], ["C", 0.1667, 0.3333, 0.1813], ["C", 0.3333, 0.6667, 0.1813], ["C", 0.3333, 0.1667, 0.1813], ["C", 0.5, 0.5, 0.1813], ["C", 0.6667, 0.8333, 0.1813], ["C", 0.5, 1.0, 0.1813], ["C", 0.6667, 0.3333, 0.1813], ["C", 0.8333, 0.6667, 0.1813], ["C", 0.8333, 0.1667, 0.1813], ["Si", 1.0, 0.5, 0.2233], ["Si", 0.1667, 0.8333, 0.2233], ["Si", 0.0, 0.0, 0.2233], ["Si", 0.1667, 0.3333, 0.2233], ["Si", 0.3333, 0.6667, 0.2233], ["Si", 0.3333, 0.1667, 0.2233], ["Si", 0.5, 0.5, 0.2233], ["Si", 0.6667, 0.8333, 0.2233], ["Si", 0.5, 1.0, 0.2233], ["Si", 0.6667, 0.3333, 0.2233], ["Si", 0.8333, 0.6667, 0.2233], ["Si", 0.8333, 0.1667, 0.2233], ["C", 0.1667, 0.6667, 0.2372], ["C", 0.3333, 0.0, 0.2372], ["C", 0.1667, 0.1667, 0.2372], ["C", 0.3333, 0.5, 0.2372], ["C", 0.5, 0.8333, 0.2372], ["C", 0.5, 0.3333, 0.2372], ["C", 0.6667, 0.6667, 0.2372], ["C", 0.8333, 0.0, 0.2372], ["C", 0.6667, 0.1667, 0.2372], ["C", 0.8333, 0.5, 0.2372], ["C", 0.0, 0.8333, 0.2372], ["C", 0.0, 0.3333, 0.2372], ["H", 0.1667, 0.6667, 0.261], ["H", 0.3333, 0.0, 0.261], ["H", 0.1667, 0.1667, 0.261], ["H", 0.3333, 0.5, 0.261], ["H", 0.5, 0.8333, 0.261], ["H", 0.5, 0.3333, 0.261], ["H", 0.6667, 0.6667, 0.261], ["H", 0.8333, 0.0, 0.261], ["H", 0.6667, 0.1667, 0.261], ["H", 0.8333, 0.5, 0.261], ["H", 0.0, 0.8333, 0.261], ["H", 0.0, 0.3333, 0.261], ["O", 0.167, 0.8402, 0.7996], ["N", 0.2089, 0.2164, 0.8595], ["Al", 0.515, 0.3575, 0.9434], ["Al", 0.3668, 0.1997, 0.8421], ["N", 0.2937, 0.9858, 0.7494], ["O", 0.3206, 0.3227, 0.6887], ["Al", 0.808, 0.44, 0.7827], ["N", 0.5517, 0.7904, 0.9095], ["N", 0.6825, 0.0276, 0.8413], ["O", 0.5268, 0.0059, 0.9621], ["O", 0.8607, 0.1688, 0.9631], ["O", 0.446, 0.4474, 0.7475], ["Al", 0.7119, 0.4065, 0.8358], ["Al", 0.51, 0.6014, 0.7249], ["O", 0.0498, 0.7055, 0.8592], ["N", 0.3989, 0.0464, 0.8486], ["O", 0.1856, 0.3334, 0.6442], ["O", 0.5683, 0.7681, 0.7452], ["Mg", 0.492, 0.3216, 0.6652], ["O", 0.37, 0.4723, 0.9005], ["Al", 0.0691, 0.0744, 0.8853], ["Mg", 0.753, 0.8466, 0.7197], ["O", 0.3457, 0.9211, 0.9133], ["O", 0.0669, 0.2101, 0.9105], ["Al", 0.956, 0.4896, 0.6804], ["O", 0.4619, 0.4707, 0.9643], ["Al", 0.2028, 0.3483, 0.8858], ["N", 0.5028, 0.5021, 0.6456], ["O", 0.8991, 0.8061, 0.7389], ["O", 0.6646, 0.8082, 0.9643], ["Mg", 0.3994, 0.279, 0.7236], ["O", 0.746, 0.4133, 0.7461], ["Al", 0.8419, 0.0024, 0.8323], ["Al", 0.9953, 0.8341, 0.9386], ["Mg", 0.2317, 0.0507, 0.787], ["O", 0.3839, 0.6046, 0.6993], ["O", 0.3422, 0.6485, 0.6453], ["O", 0.9921, 0.0208, 0.6448], ["O", 0.9633, 0.6427, 0.6953], ["Al", 0.687, 0.2546, 0.7236], ["O", 0.2338, 0.6598, 0.7531], ["O", 0.4563, 0.8728, 0.7917], ["Al", 0.8062, 0.2218, 0.8303], ["O", 0.3047, 0.6696, 0.9638], ["O", 0.8504, 0.6888, 0.9664], ["O", 0.662, 0.8125, 0.6436], ["Mg", 0.3864, 0.6653, 0.8137], ["Al", 0.1392, 0.3185, 0.83], ["Mg", 0.3244, 0.9915, 0.6662], ["O", 0.6013, 0.0709, 0.7421], ["N", 0.6791, 0.3605, 0.9602], ["O", 0.3759, 0.7704, 0.8492], ["O", 0.0112, 0.0099, 0.9633], ["O", 0.1682, 0.8364, 0.6434], ["O", 0.8198, 0.8434, 0.8165], ["O", 0.6613, 0.3248, 0.6439], ["O", 0.7235, 0.9619, 0.691], ["N", 0.9703, 0.6495, 0.9188], ["Al", 0.3373, 0.4861, 0.6653], ["O", 0.1359, 0.9898, 0.9112], ["O", 0.1467, 0.8258, 0.9621], ["O", 0.7116, 0.6333, 0.8638], ["O", 0.3159, 0.1593, 0.6439], ["Mg", 0.7066, 0.9646, 0.8843], ["N", 0.8242, 0.2973, 0.6946], ["O", 0.192, 0.5812, 0.9116], ["O", 0.7925, 0.9993, 0.7689], ["Mg", 0.0082, 0.673, 0.8168], ["Mg", 0.549, 0.4791, 0.8842], ["Al", 0.8095, 0.5412, 0.9417], ["Mg", 0.2513, 0.8559, 0.8676], ["O", 0.1519, 0.0043, 0.6895], ["O", 0.1085, 0.4954, 0.6993], ["Al", 0.5035, 0.919, 0.9259], ["Mg", 0.8964, 0.7206, 0.8832], ["Mg", 0.0107, 0.8048, 0.6688], ["O", 0.3491, 0.1679, 0.9617], ["O", 0.3599, 0.8492, 0.7014], ["N", 0.5164, 0.0163, 0.648], ["N", 0.5141, 0.1915, 0.7009], ["O", 0.3445, 0.2397, 0.8056], ["N", 0.7802, 0.5575, 0.8093], ["O", 0.4589, 0.2342, 0.9122], ["O", 0.7164, 0.2838, 0.8066], ["O", 0.996, 0.5158, 0.7903], ["O", 0.1624, 0.3315, 0.9641], ["Al", 0.3159, 0.063, 0.9263], ["O", 0.6477, 0.5393, 0.9239], ["Al", 0.6722, 0.7398, 0.9292], ["Mg", 0.1015, 0.9544, 0.7312], ["O", 0.8297, 0.6849, 0.6437], ["Al", 0.2764, 0.8336, 0.7717], ["Al", 0.1171, 0.4785, 0.7714], ["O", 0.6462, 0.0883, 0.9084], ["Al", 0.9966, 0.3059, 0.7111], ["N", 0.0242, 0.3126, 0.7507], ["Al", 0.6755, 0.1857, 0.6642], ["Al", 0.1254, 0.6502, 0.9401], ["Al", 0.6655, 0.6571, 0.6611], ["Al", 0.9691, 0.1567, 0.7738], ["O", 0.8178, 0.1579, 0.643], ["Mg", 0.884, 0.8744, 0.7764], ["O", 0.9898, 0.4953, 0.6434], ["O", 0.2312, 0.4601, 0.8009], ["Al", 0.432, 0.0174, 0.7227], ["O", 0.8527, 0.8298, 0.917], ["Mg", 0.025, 0.5259, 0.8793], ["Mg", 0.4126, 0.4306, 0.7892], ["N", 0.6631, 0.6402, 0.7008], ["Mg", 0.5582, 0.1717, 0.8802], ["Mg", 0.3722, 0.6593, 0.8851], ["Mg", 0.5154, 0.8432, 0.6696], ["Al", 0.8682, 0.0594, 0.6674], ["Al", 0.4872, 0.9513, 0.8319], ["O", 0.8216, 0.3569, 0.8588], ["Mg", 0.811, 0.6075, 0.7225], ["Al", 0.0197, 0.1727, 0.9479], ["O", 0.8996, 0.9921, 0.8688], ["N", 0.957, 0.1907, 0.8159], ["Al", 0.7004, 0.6594, 0.8256], ["O", 0.0673, 0.0604, 0.7701], ["O", 0.14, 0.4301, 0.8606], ["O", 0.5213, 0.5987, 0.8155], ["O", 0.9989, 0.5091, 0.9647], ["Mg", 0.3157, 0.5178, 0.9409], ["Al", 0.2609, 0.6601, 0.7124], ["Mg", 0.702, 0.1907, 0.9456], ["Al", 0.6073, 0.9311, 0.7628], ["O", 0.0184, 0.1744, 0.6905], ["O", 0.5465, 0.3374, 0.8555], ["Al", 0.1688, 0.1679, 0.67]]}, "definitions": "The barrier for holes is the channel's valence edge less the insulator's, and that for electrons is the insulator's conduction edge less the channel's. By our own rule, the glass's valence edge passes over one filled level for every 20 anions, which in oxides usually puts it 0.2 to 0.7 eV under the highest, and with nitrogen can put it further. Its conduction edge passes over up to as many empty levels that are spread over fewer than ten atoms.", "run_times": ["r²SCAN and HSE06 on the channel's crystal (8 atoms): 8 s on 16 vCPUs (Intel Xeon).", "melt, quench and vibrations of the glass with PET-MAD, 6 runs (131 atoms): 2,327 to 3,266 s each on 4 vCPUs (AMD EPYC).", "r²SCAN relaxation of the glass in the DFT code, 6 runs (131 atoms): 96 to 586 s each on 16 vCPUs (AMD EPYC, Intel Xeon).", "levels of the glass in the DFT code, once with HSE06 and twice with dielectric-dependent PBE0, 6 runs (131 atoms): 287 to 531 s each on 16 vCPUs (AMD EPYC, Intel Xeon).", "melt and quench of the insulator on the channel with PET-MAD, 10 runs (299 atoms): 925 to 2,479 s each on 16 vCPUs (AMD EPYC, Intel Xeon).", "r²SCAN relaxation of the stack in the DFT code, 10 runs (395 atoms): 155 to 489 s each on 16 vCPUs (AMD EPYC, Intel Xeon)."]}